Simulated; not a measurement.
{"material": "amorphous Al₃₉Si₃₅K₂₆ oxide", "family": "silicate glasses and oxynitrides", "design": {"base": "Al", "second": "Si", "second_percent": 35, "third": "K", "third_percent": 26, "fourth": null, "fourth_percent": 0, "nitrogen": 0}, "nominal_atomic_percent": {"Al": 16.15, "K": 10.77, "O": 58.59, "Si": 14.49}, "method": "One cell of this glass, which learned potentials quenched from the melt and DFT then relaxed. One cell's values scatter about the glass's. Springs kept the hot anions from pairing. So fast a quench leaves more disorder than a real glass has, and the composition may really crystallise or unmix. VASP then calculated the cells in r²SCAN+rVV10 at one k-point, without spin. A cell counts as relaxed if no force is over 0.15 eV/Å. A learned potential proposes how the ions follow a strain or a field, and directions in which it slides are pinned. That can leave one cell's modulus a fifth too high. The moduli are Voigt's averages, an upper bound. Neighbours are counted within 1.32 times the cation's usual distance to its three nearest anions, and their means are over the cations. The mean bond length averages each kind of bond's median. The formation energy is from the elements' crystals and molecules, whose runs had their own cutoff and k-meshes, with no correction. The electrons' responses are plain r²SCAN's. The spectrum is of independent electrons on a finer mesh, with the empty bands raised by HSE06's shift. Tauc's line is fitted where α is 30,000 to 200,000 per cm, and no gap is given where it ends well below the cells' lowest transitions. The index is at 633 nm, from ε∞ in a finite field, with that spectrum's dispersion.", "check_against_measurements": {"summary": "Against measurements on dense films and bulk glasses of oxides and oxynitrides, this method's mean error, and its root-mean-square error in a change, were: density 1% low and 5% (45 cases); Young's modulus 18% low and 21% (29 cases); index 1% high and 3% (34 cases); dielectric constant κ 3% low and 37% (76 cases); Tauc gap 13% low and 23% (31 cases, and 1 with no value). Over amorphous materials of all sorts, they were 1% high and 2% for 50 bond lengths, and 1% high and 13% for 53 coordination numbers. No formation energy or thermal conductivity was compared.", "properties": {"density": {"bar": "met", "least_change_taken_as_resolved": "12%"}, "Young's modulus": {"bar": "missed, with an error in a change of 21% (23% among films), against a bar of 11% and 64% for predicting no change", "least_change_taken_as_resolved": "26%"}, "refractive index": {"bar": "missed, with an error in a change of 4.1% among films, against a bar of 3.5% and 19% for predicting no change", "least_change_taken_as_resolved": "7%"}, "dielectric constant κ": {"bar": "missed, with an error in a change of 37% (45% among films), against a bar of 15% and 90% for predicting no change", "least_change_taken_as_resolved": "45%"}, "Tauc gap": {"bar": "missed, with an error in a change of 23%, against a bar of 9% and 39% for predicting no change", "least_change_taken_as_resolved": "26%"}, "mean bond length": {"bar": "missed, with an error in a change of 2.7% among films, against a bar of 2% and 22% for predicting no change", "least_change_taken_as_resolved": "4%"}, "mean coordination number": {"bar": "missed, with an error in a change of 13% (15% among films), against a bar of 10% and 69% for predicting no change", "least_change_taken_as_resolved": "17%"}}}, "atoms_in_the_cell": {"Al": 16, "K": 10, "O": 57, "Si": 14}, "density_g_per_cm3": 2.213, "youngs_modulus_gpa": 57.339, "mean_coordination": 4.65, "mean_bond_length_angstrom": 2.103, "formation_energy_ev_per_atom": -2.98, "static_dielectric_constant": 5.955, "refractive_index": 1.466, "tauc_gap_ev": 5.918, "bulk_modulus_gpa": 39.93, "shear_modulus_gpa": 22.741, "electronic_dielectric_constant": 2.122, "hse06_gap_between_levels_at_gamma_ev": 5.283, "failures": [], "structure_from_the_learned_potential": {"cubic_cell_side_angstrom": 11.665, "positions_angstrom": {"Al": [[3.296, 10.851, 5.955], [6.311, 10.365, 5.532], [8.606, 8.125, 1.228], [8.458, 7.12, 8.569], [2.307, 3.484, 6.477], [8.721, 2.604, 2.555], [6.041, 2.461, 9.559], [6.823, 4.958, 8.049], [1.301, 9.027, 7.508], [3.039, 1.415, 8.481], [2.138, 10.541, 10.162], [2.75, 2.364, 1.796], [1.372, 1.693, 11.119], [10.039, 9.52, 3.819], [0.83, 10.083, 5.274], [0.977, 3.819, 9.27]], "K": [[9.267, 2.436, 10.759], [5.936, 5.521, 11.228], [6.817, 10.635, 2.07], [11.349, 1.12, 7.539], [9.33, 9.93, 7.099], [5.896, 9.512, 9.409], [0.438, 7.365, 10.542], [8.751, 4.1, 5.458], [11.628, 6.699, 4.477], [4.429, 7.458, 5.497]], "O": [[9.841, 6.186, 9.154], [0.68, 7.433, 7.135], [8.678, 8.748, 9.223], [9.841, 10.559, 10.782], [9.844, 8.012, 11.61], [0.178, 1.189, 3.554], [6.604, 2.847, 11.184], [7.659, 9.134, 0.004], [8.381, 6.978, 6.809], [6.878, 8.688, 5.482], [5.108, 3.519, 4.376], [10.291, 2.568, 1.835], [8.825, 1.872, 4.11], [3.444, 3.936, 2.195], [0.104, 9.268, 3.967], [1.068, 1.969, 1.274], [5.642, 0.578, 0.276], [9.067, 9.224, 2.438], [1.458, 2.458, 5.387], [1.804, 5.159, 6.253], [8.516, 4.277, 7.992], [3.19, 1.464, 0.305], [5.73, 3.993, 8.955], [6.572, 11.105, 7.131], [9.458, 8.219, 4.88], [3.984, 3.171, 6.676], [4.508, 1.476, 9.685], [8.639, 0.883, 6.5], [4.666, 10.304, 5.106], [7.773, 6.658, 1.649], [0.132, 10.2, 6.892], [0.818, 10.323, 11.311], [7.205, 1.435, 8.748], [10.919, 11.636, 1.404], [5.769, 5.266, 2.567], [5.565, 2.631, 1.973], [1.867, 11.512, 4.984], [8.184, 4.261, 2.802], [6.322, 2.074, 6.313], [9.843, 11.069, 4.657], [2.349, 9.31, 6.076], [2.023, 0.626, 9.732], [11.401, 1.007, 10.786], [6.894, 6.475, 8.949], [7.584, 6.389, 4.289], [10.95, 5.163, 6.987], [2.006, 9.243, 9.05], [1.222, 5.48, 8.819], [1.56, 3.348, 10.765], [3.807, 10.73, 10.81], [7.274, 11.395, 4.499], [10.88, 3.621, 9.049], [6.196, 4.74, 6.398], [1.875, 2.779, 8.083], [2.849, 1.508, 3.284], [7.83, 1.548, 1.461], [3.363, 0.232, 7.307]], "Si": [[11.157, 11.232, 11.49], [11.382, 1.419, 2.026], [1.624, 1.314, 4.286], [8.062, 7.587, 5.35], [10.009, 4.801, 8.336], [7.366, 5.653, 2.835], [6.428, 1.927, 0.816], [9.025, 9.135, 10.756], [8.662, 0.472, 4.861], [5.404, 3.389, 5.979], [7.131, 0.967, 7.208], [4.931, 3.868, 2.82], [4.237, 0.585, 11.097], [0.781, 5.855, 7.316]]}}, "structure_relaxed_by_dft": {"cubic_cell_side_angstrom": 11.689, "positions_angstrom": {"Al": [[3.292, 10.892, 5.982], [6.316, 10.368, 5.517], [8.621, 8.142, 1.24], [8.463, 7.119, 8.594], [2.316, 3.495, 6.481], [8.724, 2.616, 2.568], [6.044, 2.425, 9.542], [6.859, 4.908, 8.039], [1.295, 9.053, 7.537], [3.025, 1.392, 8.542], [2.118, 10.565, 10.222], [2.749, 2.374, 1.839], [1.362, 1.708, 11.177], [10.066, 9.535, 3.828], [0.825, 10.103, 5.297], [1.022, 3.83, 9.289]], "K": [[9.312, 2.51, 10.777], [5.932, 5.511, 11.209], [6.87, 10.686, 2.066], [11.362, 1.116, 7.557], [9.338, 9.915, 7.103], [5.994, 9.765, 9.464], [0.391, 7.381, 10.506], [8.838, 4.12, 5.455], [11.659, 6.72, 4.458], [4.394, 7.467, 5.502]], "O": [[9.863, 6.191, 9.165], [0.69, 7.455, 7.162], [8.689, 8.749, 9.261], [9.862, 10.577, 10.823], [9.862, 8.019, 11.644], [0.16, 1.208, 3.584], [6.663, 2.83, 11.139], [7.679, 9.163, 0.017], [8.382, 7.036, 6.832], [6.872, 8.696, 5.429], [5.292, 3.419, 4.304], [10.304, 2.598, 1.861], [8.841, 1.868, 4.116], [3.419, 3.954, 2.292], [0.108, 9.287, 3.985], [1.062, 1.982, 1.303], [5.656, 0.584, 0.262], [9.1, 9.246, 2.439], [1.418, 2.438, 5.456], [1.793, 5.166, 6.252], [8.563, 4.246, 8.01], [3.186, 1.473, 0.345], [5.724, 3.936, 8.892], [6.604, 11.077, 7.125], [9.473, 8.233, 4.879], [3.999, 3.257, 6.531], [4.493, 1.468, 9.726], [8.653, 0.869, 6.51], [4.661, 10.356, 5.123], [7.787, 6.678, 1.664], [0.119, 10.216, 6.911], [0.813, 10.38, 11.386], [7.199, 1.366, 8.763], [10.911, 11.684, 1.434], [5.762, 5.306, 2.579], [5.515, 2.71, 1.828], [1.854, 11.536, 5.02], [8.168, 4.263, 2.796], [6.3, 2.013, 6.333], [9.863, 11.085, 4.666], [2.353, 9.349, 6.115], [2.007, 0.633, 9.793], [11.41, 1.031, 10.844], [6.932, 6.405, 8.964], [7.614, 6.383, 4.306], [10.975, 5.192, 7.0], [1.965, 9.284, 9.094], [1.254, 5.488, 8.822], [1.586, 3.356, 10.796], [3.783, 10.76, 10.873], [7.286, 11.415, 4.507], [10.949, 3.636, 9.058], [6.299, 4.687, 6.366], [1.954, 2.799, 8.116], [2.827, 1.516, 3.326], [7.821, 1.571, 1.475], [3.368, 0.24, 7.344]], "Si": [[11.16, 11.274, 11.544], [11.391, 1.439, 2.053], [1.602, 1.317, 4.331], [8.073, 7.601, 5.351], [10.049, 4.804, 8.35], [7.369, 5.669, 2.846], [6.446, 1.948, 0.769], [9.045, 9.149, 10.791], [8.68, 0.465, 4.868], [5.466, 3.366, 5.929], [7.142, 0.926, 7.211], [4.955, 3.884, 2.808], [4.225, 0.593, 11.15], [0.789, 5.872, 7.323]]}}, "run_times": ["melt and quench on the learned potential PET-MAD-S 1.6 (with VASP's single points, to correct its pressure), 6 runs (96 to 104 atoms): 4,627 to 6,455 s each on 4 vCPUs (AMD EPYC, Intel Xeon).", "r²SCAN+rVV10 relaxation in VASP, 6 runs (96 to 104 atoms): 441 to 1,113 s each on 16 vCPUs (AMD EPYC, Intel Xeon).", "r²SCAN response to a field in VASP, 4 runs (96 to 104 atoms): 1,711 to 2,375 s each on 16 vCPUs (AMD EPYC).", "r²SCAN+rVV10 force constants in VASP, 4 runs (96 to 104 atoms): 775 to 1,136 s each on 16 vCPUs (AMD EPYC).", "r²SCAN+rVV10 elastic constants in VASP, 6 runs (96 to 104 atoms): 822 to 3,517 s each on 16 vCPUs (AMD EPYC, Intel Xeon).", "HSE06 levels in VASP, 4 runs (96 to 104 atoms): 145 to 254 s each on 16 vCPUs (AMD EPYC, Intel Xeon).", "r²SCAN optical spectrum in VASP, 4 runs (96 to 104 atoms): 697 to 856 s each on 16 vCPUs (AMD EPYC)."]}